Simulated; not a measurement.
{"formula": "Ta4CoRh5", "space_group": "P-1", "property": "electric field gradients and quadrupole couplings", "method": {"name": "r²SCAN", "program": "dft", "known_error": "In our tests on 74 crystals, none a known magnet or with a U, 83 quadrupole couplings lay typically 10% from the measured ones, but small ones can be far off, and in four salts with nearly degenerate d orbitals Fe's Mössbauer splittings were mostly 1.6 to 3 times too large."}, "notes": ["The gradients are for atoms at rest. Vzz is the tensor's principal value of largest size. A coupling is the size of eQVzz/h, for the isotope's tabulated quadrupole moment Q (Stone, IAEA, INDC(NDS)-0833, 2021). A site's number counts its element's sites in the structure's order.", "Spin–orbit coupling is left out, which can move the gradients at and beside Ta. In our tests it moved some heavy elements' by next to nothing, and Bi's in Bi₂Se₃ by over half.", "The gradients are those of the magnetic state, whose order, uneven filling of the orbitals or slight distortion can give a site a gradient or an asymmetry that the structure's symmetry forbids. Where it makes a site's atoms differ, the largest is given. An NQR line leaves out the hyperfine field of that order, which would split it.", "The remaining notes are on the crystal's structure and ground state.", "r²SCAN puts the magnetic metals Cr, Fe and Co too low in energy beside many of their compounds, so one that has been made can seem unstable, most of all where that element is among its competing phases.", "r²SCAN can give a metal moments that are too large, or that the real one lacks, and can choose the wrong order."], "caution": "The crystal's structure or ground state is in some doubt; see the notes after the results.", "structure": {"cell": {"a": 4.716, "b": 5.473, "c": 6.332, "alpha": 76.21, "beta": 74.12, "gamma": 76.25}, "sites": [["Ta", "2i", 0.1853, 0.3067, 0.6313], ["Ta", "2i", 0.366, 0.1219, 0.1898], ["Co", "1a", 0, 0, 0], ["Rh", "1c", 0, 0.5, 0], ["Rh", "2i", 0.2208, 0.8141, 0.5965], ["Rh", "2i", 0.3932, 0.6015, 0.2083]], "relaxed_in": "r²SCAN", "starting_structure": "a calculated one from the Alexandria database"}, "values": {"sites": {"Ta1": {"Vzz_1e21_V_per_m2": -6.12, "asymmetry": 0.57, "isotope": "181Ta", "quadrupole_coupling_size_MHz": 469, "highest_NQR_line_MHz": 97.1}, "Ta2": {"Vzz_1e21_V_per_m2": -5.69, "asymmetry": 0.68, "isotope": "181Ta", "quadrupole_coupling_size_MHz": 436, "highest_NQR_line_MHz": 88.8}, "Co": {"Vzz_1e21_V_per_m2": 1.46, "asymmetry": 0.35, "Vzz_axis": "at 46° to its shortest bond (to Ta)", "isotope": "59Co", "quadrupole_coupling_size_MHz": 14.8, "highest_NQR_line_MHz": 3.13}, "Rh1": {"Vzz_1e21_V_per_m2": -3.77, "asymmetry": 0.33}, "Rh2": {"Vzz_1e21_V_per_m2": 2.3, "asymmetry": 0.48}, "Rh3": {"Vzz_1e21_V_per_m2": -2.94, "asymmetry": 0.58}}}, "ground_state": {"method": "r²SCAN", "program": "dft", "energy_above_hull_meV_per_atom": 73, "magnetic_order": "antiferromagnetic", "kind_of_order_is_decided_in_this_method": false}, "notes_on_the_results": {"notes": ["By Löwdin's projections, Co's d orbitals hold 7.80 electrons, and dxy + dx²−y² − (dxz + dyz)/2 − dz² is +0.06, with z along the axis of Vzz. These counts move charge from anions to cations, so they compare only between sites with like neighbours, and to about 0.03 electron. A positive imbalance makes Vzz more positive, but uneven p orbitals, which aren't counted, often outweigh it.", "At Ta1, Ta2, Rh1, Rh2 and Rh3, a coarser mesh of k-points may change the gradient by up to a quarter, or by 0.04 × 10²¹ V/m² where it is small.", "The remaining notes are on the crystal's structure and ground state.", "The magnetic order is undecided, since the lowest states are too close to rank with confidence."]}, "run_times": {"this_property": ["r²SCAN single point with electric field gradients, 2 runs (20 atoms, spin-polarised): 3.1 min (336 k-points) and 3.5 min (630 k-points) on 16 vCPUs.", "r²SCAN single point (20 atoms, 324 k-points, spin-polarised): 1.7 min on 16 vCPUs (AMD EPYC).", "Together these used 2.2 vCPU-hours."]}}